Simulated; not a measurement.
{"formula": "Zr4V4Ni3Ru", "space_group": "Amm2", "property": "Bader charges", "method": {"name": "r²SCAN, with Bader's analysis of the density", "program": "our DFT code", "known_error": "In our tests on over 100 crystals, our DFT code's and VASP's mean charges of an element differed by 0.01 e in the median, and by about 0.3 e at most, in perchlorates, where our DFT code's match a calculation with all the electrons."}, "notes": ["Sites are numbered by element in the order of the structure's list, and are given only where an element's atoms differ by 0.05 e or more.", "A Bader charge is not an oxidation state: in a salt it's usually smaller, and in an alloy it also counts how the atoms share the space.", "Our own script averages the atoms' charges, and gives any maximum of the density on a bond between two like atoms of a non-metal or metalloid to those atoms.", "Electrons between the atoms, as in an electride, count as an atom's unless the density has a maximum there.", "The remaining notes are on the crystal's structure and ground state.", "r²SCAN can give a metal moments that are too large, or that the real one lacks, and can choose the wrong order."], "caution": "The crystal's structure or ground state is in some doubt; see the notes after the results.", "structure": {"cell": {"a": 8.372, "b": 5.1, "c": 8.737}, "sites": [["Zr", "4c", 0.191, 0, 0], ["Zr", "4c", 0.3193, 0, 0.3324], ["V", "4c", 0.266, 0, 0.6686], ["V", "4d", 0, 0.2488, 0.253], ["Ni", "2b", 0.5, 0, 0.8397], ["Ni", "4e", 0.5, 0.2443, 0.0828], ["Ru", "2a", 0, 0, 0.4992]], "relaxed_in": "r²SCAN", "starting_structure": "a calculated one, made by putting other elements into a structure from the Materials Project or the Crystallography Open Database and relaxing it with the learned potential PET-OMat"}, "values": {"mean_charges_e": {"Zr": 1.22, "V": 0.1, "Ni": -1.01, "Ru": -2.25}, "charges_of_unlike_sites_e": {"V1": 0.19, "V2": 0.0}, "mean_basin_volumes_Å3": {"Zr": 15.0, "V": 13.9, "Ni": 15.8, "Ru": 23.1}}, "ground_state": {"method": "r²SCAN", "program": "our DFT code", "energy_above_hull_meV_per_atom": 60, "magnetic_order": "ferrimagnetic", "kind_of_order_is_decided_in_this_method": false}, "notes_on_the_results": {"notes": ["The remaining notes are on the crystal's structure and ground state.", "The magnetic order is undecided, since the lowest states are too close to rank with confidence."]}, "run_times": {"this_property": ["Our DFT code, r²SCAN single point with Bader charges (12 atoms, 512 k-points, spin-polarised): 51 s on 16 vCPUs (AMD EPYC)."]}}